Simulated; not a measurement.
{"formula": "IrP2", "space_group": "P2_1/c", "property": "point defect", "of": {"defect": "S on P's site", "site": ["P", "4e", 0.3422, 0.6183, 0.1298]}, "method": {"name": "HSE06 supercell at one k-point, with the atoms held where r²SCAN left them after a search in PBEsol, and corrected for its size", "program": "VASP 6.6.1, with our DFT code for the band gap and the permittivities, and pydefect 0.10.1 for the correction"}, "notes": ["Charges from +1 to −1 were calculated, in a supercell of 72 atoms whose images lie 11.0 Å apart. There, at one mean-value k-point, away from Γ, VASP relaxed twelve defect structures with PBEsol, and then, with r²SCAN, the best at each charge that the defect held. A relaxation stops, often at its first step in the second functional, once it is predicted to gain under 4 meV more in the first or 8 meV in the second, and that gain is counted. One that runs out of steps may have up to 50 meV left. The size correction (after Kumagai and Oba) uses a static permittivity of 20 to 22 by axis. Of two sites it is on the one that is lowest at a charge of +1, by 0.11 eV in PBEsol. Its other charges were started only there, and on another site its levels may differ.", "VASP then ran HSE06 on three of the defect's structures and on the perfect cell, with the atoms held. Those are the states that were stable in r²SCAN or might become so, and the hybrid hasn't tested any other charge. The valence-band top is the perfect cell's highest level, moved by r²SCAN's step from its k-point to the true top, and the gap of 1.2 eV is HSE06's by our DFT code. These values leave out spin–orbit coupling, which hardly changes the ground state's gap.", "Only the nearest neighbours are listed, so longer bonds may be left out.", "A shallow level's depth isn't the hybrid's own, since the model takes its mass and permittivity from the study in r²SCAN."], "caution": "Some of these results are doubtful; see the notes after them.", "structure": {"cell": {"a": 5.771, "b": 5.806, "c": 5.87, "beta": 111.32}, "sites": [["Ir", "4e", 0.2278, 0.0011, 0.2085], ["P", "4e", 0.1654, 0.1235, 0.8119], ["P", "4e", 0.3422, 0.6183, 0.1298]], "relaxed_in": "r²SCAN", "starting_structure": "a calculated one from the Materials Project"}, "values": {"host_band_gap_eV": 1.17, "stable_charges": [1, 0], "further_charges_may_be_stable": true, "transition_levels": [{"charges": "+1/0", "above_valence_band_eV": 1.14, "below_conduction_band_eV": 0.03, "kind": "shallow donor"}]}, "ground_state": {"method": "r²SCAN", "program": "our DFT code", "energy_above_hull_meV_per_atom": 0, "magnetic_order": "none"}, "notes_on_the_results": {"notes": ["As the Fermi level rises through the gap, the defect's charge goes from +1 to 0. (+1/0) is shallow: no deeper state of its electron was found, and a hydrogen-like model with a calculated band mass of 0.83 free-electron masses binds it by roughly 0.028 eV. No negative state was found to be stable in the gap (though the crossing (+1/−1) lies only 0.04 eV inside the conduction band).", "Counting from the valence-band top, the study from r²SCAN's energies, in the same gap, has (+1/0) shallow, about 0.028 eV from the conduction-band bottom by a hydrogen-like model.", "At a charge of +1, it has 1 P at 2.24 Å and 3 Ir at 2.43 Å, where P had 1 P at 2.22 Å and 3 Ir at 2.41 Å.", "In HSE06 some of the charge is in a band at a charge of 0, so that state is left out.", "This method can miss carriers that trap themselves on low-spin Co in its oxides, so it may miss one on Ir here, and a shallow level may in truth be deep. At a charge of −1 the extra electrons spread widely from each of the search's usual starting structures that settled in PBEsol, whose conduction band lies too low. So four distorted starting structures were relaxed again at a k-point where that band lies 0.10 eV higher. The lowest structure that kept those electrons localised gave no such state back at the usual k-point, with its atoms held. A DX centre isn't ruled out.", "These further numbers aren't settled. A state at a charge of 0 isn't counted, since some of the charge is in a band. If it is counted, then by HSE06's own states, at +1, 0 and −1, (+1/0) lies 0.20 eV inside the conduction band. The energy of so spread an electron depends on the cell. At its one k-point, the perfect crystal's lowest empty level lies 0.50 eV above the conduction-band bottom, and the electron gains up to 0.12 eV by exchange with itself.", "The remaining notes are on the crystal's structure and ground state.", "At its size, the gap in r²SCAN is typically 20 to 40% too narrow, by our tests, and can be under half the real one."], "on_the_method": {"known_error": "Twenty donors' levels were 0.13 eV from measured ones on average, but the eight deeper than 0.1 eV were 0.3 off and the worst 1.2."}}, "run_times": {"this_property": ["Our DFT code, r²SCAN single point (12 atoms, 48 k-points): 7 s on 4 vCPUs (AMD EPYC).", "Our DFT code, HSE06 single point with band energies (12 atoms, 80 k-points, bands at 5 k-points): 1.7 min on 16 vCPUs (AMD EPYC).", "Our DFT code, r²SCAN single point with band energies (12 atoms, 96 k-points, bands at 4 k-points): 13 s on 4 vCPUs (AMD EPYC).", "Our DFT code, r²SCAN DFPT Γ-point phonons, permittivity and Born charges with their ground state (12 atoms, 80 k-points, further k-points of its own for the field's response): 34 s on 16 vCPUs (AMD EPYC).", "pydefect, finite-size charge corrections, 14 runs: 1 to 3 s each on 4 vCPUs (AMD EPYC), summing to 31 s.", "Its runs, timed or not, include those on the perfect crystal, and the semilocal search for the defect's structures."]}}